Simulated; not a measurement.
{"formula": "NaOsO3", "space_group": "R3", "property": "electric field gradients and quadrupole couplings", "method": {"name": "r²SCAN", "program": "dft", "known_error": "These runs use's own PAW data, which differ from the ground state's."}, "notes": ["The gradients are for atoms at rest. Vzz is the tensor's principal value of largest size. A coupling is the size of eQVzz/h, for the isotope's tabulated quadrupole moment Q (Stone, IAEA, INDC(NDS)-0833, 2021). A site's number counts its element's sites in the structure's order.", "Spin–orbit coupling is left out, which can move the gradients at and beside Os. In our tests it moved some heavy elements' by next to nothing, and Bi's in Bi₂Se₃ by over half.", "The remaining notes are on the crystal's structure and ground state.", "The gap in r²SCAN is typically 20 to 30% too narrow, by our tests.", "With spin–orbit coupling a gap in r²SCAN is usually too narrow, so it needn't be nearer the real one than the gap without."], "caution": "The crystal's structure or ground state is in some doubt; see the notes after the results.", "values": {"sites": {"Na1": {"Vzz_1e21_V_per_m2": -0.24, "asymmetry": 0.0, "isotope": "23Na", "quadrupole_coupling_size_MHz": 0.598, "highest_NQR_line_MHz": 0.299}, "Na2": {"Vzz_1e21_V_per_m2": -0.166, "asymmetry": 0.0, "isotope": "23Na", "quadrupole_coupling_size_MHz": 0.418, "highest_NQR_line_MHz": 0.209}, "Os1": {"Vzz_1e21_V_per_m2": 29.1, "asymmetry": 0.0, "Vzz_axis": "along c", "isotope": "189Os", "quadrupole_coupling_size_MHz": 606, "highest_NQR_line_MHz": 303}, "Os2": {"Vzz_1e21_V_per_m2": 23.7, "asymmetry": 0.0, "Vzz_axis": "along c", "isotope": "189Os", "quadrupole_coupling_size_MHz": 493, "highest_NQR_line_MHz": 247}, "O1": {"Vzz_1e21_V_per_m2": 5.51, "asymmetry": 0.72, "isotope": "17O", "quadrupole_coupling_size_MHz": 3.41, "highest_NQR_line_MHz": 0.944}, "O2": {"Vzz_1e21_V_per_m2": 5.17, "asymmetry": 0.47, "isotope": "17O", "quadrupole_coupling_size_MHz": 3.2, "highest_NQR_line_MHz": 0.923}}}, "structure": {"cell": {"a": 5.732, "c": 17.975}, "sites": [["Na", "3a", 0, 0, 0], ["Na", "3a", 0, 0, 0.1845], ["Os", "3a", 0, 0, 0.4473], ["Os", "3a", 0, 0, 0.5741], ["O", "9b", 0.0423, 0.6848, 0.2606], ["O", "9b", 0.078, 0.7402, 0.0939]], "relaxed_in": "r²SCAN", "starting_structure": "a calculated one from the Alexandria database"}, "ground_state": {"method": "r²SCAN", "program": "dft", "energy_above_hull_meV_per_atom": 93, "magnetic_order": "none"}, "notes_on_the_results": {"notes": ["By Löwdin's projections in the DFT code, Os1's d orbitals hold 5.86 electrons, and dxy + dx²−y² − (dxz + dyz)/2 − dz² is −0.52, with z along the axis of Vzz; Os2's d orbitals hold 5.90 electrons, and dxy + dx²−y² − (dxz + dyz)/2 − dz² is −0.56, with z along the axis of Vzz. These counts move charge from anions to cations, so they compare only between sites with like neighbours, and to about 0.03 electron. A positive imbalance makes Vzz more positive, but uneven p orbitals, which aren't counted, often outweigh it.", "We haven't compared a gradient at Os1 and Os2 with measurement, so the known error doesn't cover it.", "The remaining notes are on the crystal's structure and ground state.", "The crystal's relaxation began in space group P1 with 10 atoms in the primitive cell, and ended within 0.03 Å of the higher symmetry of space group R3.", "The crystal lies 93 meV per atom above another structure of this formula, one from our own calculations in space group P2_1/m.", "Another structure of this formula, one from the Materials Project in space group Pnma, lies 85 meV per atom below the crystal."]}, "run_times": {"this_property": ["r²SCAN single point with electric field gradients (10 atoms, 294 k-points): 63 s on 4 vCPUs (Intel Xeon).", "r²SCAN single point (10 atoms, 294 k-points): 20 s on 16 vCPUs (Intel Xeon).", "Together these used 9.5 vCPU-minutes."]}}